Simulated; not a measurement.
{"formula": "CuIr2S4", "space_group": "Fd-3m", "property": "orbital make-up of the electronic states", "method": {"name": "r²SCAN, with Löwdin's projections of the states", "program": "our DFT code", "known_error": "In our tests on 61 crystals, our DFT code and VASP agreed within 0.05 eV on a centre and 1 point on a share nine times in ten, but another choice of orbitals often changes a share by 10 to 60% of itself, and typically moves a centre by 0.1 eV, or by 0.3 for an early metal's d and 0.7 for a metal's p."}, "notes": ["Our DFT code projects the states on free atoms' orbitals, made orthogonal by Löwdin's method, and our own script averages over energy, so counts and shares are approximate.", "A shell's centre is the mean energy of the middle 80% of its filled states, over all its element's atoms, and its marks are the means around their 10% and 90% points. Its count includes its share of the bonds, so a formally empty shell has one too.", "Energies are from the Fermi level, and states are counted down to −12 eV, or −17 for S 3p. A shell may have gaps between its marks, so its centre is a mean and needn't be a level. Weight in a distant band can pull a mark far out, and the centre too.", "Densities of states are of both spins, and are converged to about 5%, except beside narrow peaks and in dips. Those at the Fermi level are averaged over about 0.1 eV, so beside a steep edge they take in its tail.", "The rest of the states lies in shells that aren't named, such as most elements' outer s, or in no orbital, as between the atoms. Most metals' empty p shells aren't projected on, so their neighbours' counts and shares take in part of that weight.", "These states are calculated without spin–orbit coupling, which would split Ir 5d."], "structure": {"origin_choice": 2, "cell": {"a": 9.855}, "sites": [["Cu", "8a", 0.125, 0.125, 0.125], ["Ir", "16d", 0.5, 0.5, 0.5], ["S", "32e", 0.2599, 0.2599, 0.2599]], "relaxed_in": "r²SCAN", "starting_structure": "a measured one from the Crystallography Open Database"}, "values": {"filled_shells": {"Cu 3d": {"electrons_per_atom": 9.7, "centre_eV": -2.24, "lower_mark_eV": -4.0, "upper_mark_eV": -1.1}, "Ir 5d": {"electrons_per_atom": 7.5, "centre_eV": -2.94, "lower_mark_eV": -6.0, "upper_mark_eV": -0.7}, "S 3p": {"electrons_per_atom": 4.5, "centre_eV": -4.34, "lower_mark_eV": -6.7, "upper_mark_eV": -0.9}}, "states_at_the_fermi_level_per_eV_per_atom": 0.56, "mean_states_per_eV_per_atom_in_ranges_from_the_fermi_level": {"−1.5 to 0 eV": 0.92, "−0.3 to 0 eV": 0.73, "0 to 0.3 eV": 0.48, "0 to 1.5 eV": 0.095}, "shares_at_the_fermi_level_percent": {"S 3p": 48, "Ir 5d": 35, "Cu 3d": 13, "the rest": 3}, "states_at_the_fermi_level_per_eV_per_atom_of_its_element": {"Cu 3d": 0.52, "Ir 5d": 0.69, "S 3p": 0.47}}, "ground_state": {"method": "r²SCAN", "program": "our DFT code", "energy_above_hull_meV_per_atom": 0, "magnetic_order": "none"}, "notes_on_the_results": {"notes": ["Within 1.5 eV of the Fermi level the density of states, per eV and atom and averaged over about 0.1 eV, is highest (1.51) at −1.25 eV. It stays above half of that from −2.58 to −0.93 eV. Unaveraged, it is under 0.002, as in a gap or a very light band, from about +0.28 to +1.58 eV."]}, "run_times": {"this_property": ["Our DFT code, r²SCAN single point with density of states (14 atoms, 6×6×6 k-mesh, 12×12×12 k-mesh for the density of states): 11 s on 16 vCPUs (AMD EPYC)."]}}